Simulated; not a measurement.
{"formula": "Tl3VSe2S2", "space_group": "Fmm2", "property": "band gap", "method": {"name": "HSE06, without phonons or spin–orbit coupling, but for the values that name the coupling", "program": "dft", "known_error": "We have no test on such crystals, and in our tests on other compounds of early transition metals HSE06 was usually wider than the measured gap, mostly an edge of absorption, by 0.4 to 1.0 eV."}, "notes": ["The change that spin–orbit coupling makes to the gap is from HSE06 made self-consistent with it.", "Coordinates of k are in the reciprocal axes of the conventional cell."], "values": {"band_gap_eV": 2.05, "gap_type": "direct", "valence_top_at": "zone-boundary point k = (1, 0, 0)", "conduction_bottom_at": "zone-boundary point k = (1, 0, 0)", "least_direct_gap_eV": 2.05, "band_gap_with_spin_orbit_eV": 2.0, "least_direct_gap_with_spin_orbit_eV": 2.0}, "structure": {"cell": {"a": 10.512, "b": 11.012, "c": 7.649}, "sites": [["Tl", "4a", 0, 0, 0], ["Tl", "8b", 0.25, 0.25, 0.0477], ["V", "4a", 0, 0, 0.5108], ["Se", "8c", 0, 0.1714, 0.341], ["S", "8d", 0.1653, 0, 0.6747]], "relaxed_in": "r²SCAN+rVV10", "starting_structure": "a calculated one from the Materials Project"}, "ground_state": {"method": "r²SCAN+rVV10", "program": "dft", "energy_above_hull_meV_per_atom": 0, "band_gap_eV": 1.53, "band_gap_with_spin_orbit_eV": 1.5, "magnetic_order": "none"}, "run_times": {"this_property": ["HSE06 single point with band energies, 2 runs (8 atoms): 13 s (3×3×3 k-mesh, bands at 1 k-point) and 17 s (45 k-points, bands at 4 k-points) on 16 vCPUs (AMD EPYC).", "HSE06+SOC single point with band energies (8 atoms, 3×3×3 k-mesh, bands at 1 k-point): 56 s on 16 vCPUs (AMD EPYC).", "Together these used 23 vCPU-minutes."]}}